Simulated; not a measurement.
{"property": "segregation of a dopant, solute or vacancy to a planar fault", "host": "Ru", "host_structure": "fcc", "fault": "intrinsic stacking fault on (1 1 1)", "guest": "Zr on a site of Ru", "series": ["Guests on sites of Ru at the intrinsic stacking fault on (1 1 1) in fcc Ru"], "definition": "A segregation energy is that of the cell with the guest at a site, less that with it at the reference, 12.0 Å from the fault's middle. A negative one means that the fault binds the guest.", "method": "r²SCAN in VASP 6.6.1, with plane waves and PAW, in a fixed periodic cell of 132 sites, in which the faults lie 24 Å apart and the guest 9.3 Å from its images. The learned potential PET-MAD, which knows no charge, relaxed 15 starts, with the guest or its neighbours pushed off each site. r²SCAN relaxed every atom, from each ideal site, with no shake to break a start's symmetry. It took the PAW files Ru and Zr_sv, and our own optimiser moved the atoms. Any Bader charges are critic2's, on VASP's grid, and any moments are within the PAW spheres. The plane waves had a cutoff of 350 eV, with Gaussian smearing of 0.2 eV, and energies are taken to zero width. It was relaxed on 4×4×1 k-points, and its energy is on 7×7×2. Each final structure was run with and without spin, on the coarser mesh, and the lower state kept. PBEsol and RPBE repeated the main sites as single points on r²SCAN's structures, at 350 and 350 eV. The structures were scaled by 0.993 for PBEsol and 1.009 for RPBE, which brings the pure host to that functional's own volume. There is no spin–orbit coupling, and no vibration or temperature. Neighbours are listed out to 3.27 Å, or to 1.22 times the nearest one's distance if that is more. The clean fault's and the perfect crystal's values are from smaller cells, with their own meshes and cutoffs.", "known_errors": "No segregation energy has been checked directly. The changes that they imply in an intrinsic fault's energy missed their check against four measured alloys of Cu and Ag, with 5 to 10% of solute: all fell, as measured, but the median error was 75% (8 mJ/m²), and the three of Cu fell too far. Wider or longer cells, or denser k-meshes, moved the energies of ten substitutional solutes in nonmagnetic elemental metals by 0.005 eV (5%) on average, and at most by 0.02. Larger cells weren't tried in compounds. A search with three times the starts and no symmetry changed one of 13 cases drawn at random, none of them an interstitial, by over 0.01 eV. That was Ni in TiN, by 0.06, which can leave its site in several directions. A metal's expansion is an estimate, corrected by the finer mesh's stress and a guessed stiffness, and can differ by 0.05 Å from its relaxed structure's. Any checks and tests that are quoted were made in another program, our DFT code, on like cells. On six nonmagnetic solutes in metals, the two programs' segregation energies differed on average by 0.005 eV (6%) in r²SCAN, and 0.006 (9%) in PBEsol and RPBE.", "segregation_energy_on_the_site_nearest_the_fault's_middle_eV": {"r2SCAN": 0.487, "PBEsol": 0.455, "RPBE": 0.451}, "agreement": "The methods agree on the sign. They span 0.036, or 8% of their mean size.", "lowest_site_near_the_fault": {"height_ang": -5.43, "segregation_energy_eV": {"r2SCAN": -0.086, "PBEsol": -0.089, "RPBE": -0.08}}, "sites": [{"height_ang": -1.05, "segregation_energy_eV": {"r2SCAN": 0.487, "PBEsol": 0.455, "RPBE": 0.451}, "r2SCAN": {"without_the_guest": {"stacking": "hexagonal", "neighbours_ang": "3 Ru at 2.614, 3 Ru at 2.658, 6 Ru at 2.677"}, "neighbours_ang": "3 Ru at 2.711, 6 Ru at 2.723, 3 Ru at 2.738", "move_off_the_site_ang": 0.04, "bader_charge_e": 1.5, "segregation_on_the_coarser_mesh_eV": 0.456}}, {"height_ang": -3.22, "segregation_energy_eV": {"r2SCAN": 0.099, "PBEsol": 0.078, "RPBE": 0.087}, "r2SCAN": {"without_the_guest": {"stacking": "cubic", "neighbours_ang": "3 Ru at 2.658, 6 Ru at 2.677, 3 Ru at 2.696"}, "neighbours_ang": "3 Ru at 2.748, 6 Ru at 2.755, 3 Ru at 2.768", "move_off_the_site_ang": 0.07, "bader_charge_e": 1.6, "segregation_on_the_coarser_mesh_eV": 0.118}}, {"height_ang": -5.43, "segregation_energy_eV": {"r2SCAN": -0.086, "PBEsol": -0.089, "RPBE": -0.08}, "r2SCAN": {"without_the_guest": {"stacking": "cubic", "neighbours_ang": "3 Ru at 2.666, 6 Ru at 2.677, 3 Ru at 2.696"}, "neighbours_ang": "6 Ru at 2.754, 3 Ru at 2.769, 3 Ru at 2.790", "move_off_the_site_ang": 0.0, "bader_charge_e": 1.6, "segregation_on_the_coarser_mesh_eV": -0.076}}, {"height_ang": -9.79, "segregation_energy_eV": {"r2SCAN": -0.01}, "r2SCAN": {"without_the_guest": {"stacking": "cubic", "neighbours_ang": "9 Ru at 2.676, 3 Ru at 2.682"}, "neighbours_ang": "6 Ru at 2.756, 6 Ru at 2.777", "move_off_the_site_ang": 0.0, "bader_charge_e": 1.6, "segregation_on_the_coarser_mesh_eV": 0.001}}, {"height_ang": -11.97, "role": "the reference", "stands_at_eV": 0.0, "r2SCAN": {"without_the_guest": {"stacking": "cubic", "neighbours_ang": "12 Ru at 2.676"}, "neighbours_ang": "6 Ru at 2.754, 6 Ru at 2.778", "move_off_the_site_ang": 0.0, "bader_charge_e": 1.6}}], "change_in_the_fault's_energy_for_each_percent_of_those_sites_mJ_per_m2": {"about": "It's an estimate for dilute guests spread at random, with no segregation. One part sums the energies on the 6 atomic planes of Ru nearest the fault, and is uncertain by about 1.5, from the reference alone. The other is from the fault's own stress, as each per cent changes the lattice by +0.192%, taken as alike along all axes.", "r2SCAN": 12.1, "its_parts": {"from_the_sites": 25.8, "from_the_lattice": -13.6}}, "relaxation_volume_at_the_reference_from_the_cell's_pressure_r2SCAN_ang3": 7.8, "clean_fault_r2SCAN": {"energy_mJ_per_m2": -605, "expansion_along_the_normal_ang": -0.1, "volume_for_each_site_ang3": 13.51}, "perfect_crystal_r2SCAN": {"space_group": "Fm-3m (225)", "unstrained_cell_to_which_the_indices_refer": {"a_ang": 3.786, "b_ang": 3.786, "c_ang": 3.786, "alpha": 90.0, "beta": 90.0, "gamma": 90.0}, "bulk_modulus_at_fixed_shape_and_sites_GPa": 333}, "structures_r2SCAN": {"about": "The atoms are those nearest the guest, in Å from it, with z along the fault's normal.", "cell_ang": [[8.031, -4.637, 0.0], [0.0, 9.273, 0.0], [0.0, 0.0, 23.945]], "at_a_height_of_-1.05_ang": ["Zr 0.000 0.000 0.000", "Ru 1.364 0.787 2.206", "Ru 0.000 -1.575 2.206", "Ru -1.364 0.787 2.206", "Ru 1.357 2.360 0.045", "Ru 2.722 -0.004 0.045", "Ru -1.365 -2.355 0.045", "Ru 1.365 -2.355 0.045", "Ru -2.722 -0.004 0.045", "Ru -1.357 2.360 0.045", "Ru 1.399 0.808 -2.211", "Ru 0.000 -1.615 -2.211", "Ru -1.399 0.808 -2.211", "Ru -2.661 -1.537 -2.111", "Ru 2.661 -1.537 -2.111", "Ru 0.000 3.073 -2.111", "Ru -2.667 -1.540 2.155", "Ru 2.667 -1.540 2.155", "Ru 0.000 3.080 2.155", "Ru 0.000 0.000 4.289", "Ru -1.334 -0.770 -4.339", "Ru 0.000 1.540 -4.339", "Ru 1.334 -0.770 -4.339", "Ru 2.688 3.082 -2.126", "Ru 4.014 0.787 -2.126", "Ru -1.325 -3.869 -2.126", "Ru 1.325 -3.869 -2.126", "Ru -4.014 0.787 -2.126", "Ru -2.688 3.082 -2.126", "Ru 1.336 -3.869 2.166"], "at_the_reference": ["Zr 0.000 0.000 0.000", "Ru 1.377 2.385 0.000", "Ru 2.754 0.000 0.000", "Ru -1.377 -2.385 0.000", "Ru 1.377 -2.385 0.000", "Ru -2.754 0.000 0.000", "Ru -1.377 2.385 0.000", "Ru 1.387 0.801 -2.270", "Ru -1.387 -0.801 2.270", "Ru 1.387 -0.801 2.270", "Ru 0.000 -1.602 -2.270", "Ru 0.000 1.602 2.270", "Ru -1.387 0.801 -2.270", "Ru 2.648 1.529 2.168", "Ru -2.648 -1.529 -2.168", "Ru 0.000 -3.058 2.168", "Ru 2.648 -1.529 -2.168", "Ru -2.648 1.529 2.168", "Ru 0.000 3.058 -2.168", "Ru -4.006 -0.786 2.195", "Ru 2.683 3.076 -2.195", "Ru -2.683 -3.076 2.195", "Ru 4.006 0.786 -2.195", "Ru -1.323 -3.862 -2.195", "Ru 2.683 -3.076 2.195", "Ru 1.323 -3.862 -2.195", "Ru 4.006 -0.786 2.195", "Ru -4.006 0.786 -2.195", "Ru -1.323 3.862 2.195", "Ru -2.683 3.076 -2.195"]}, "run_times": ["r²SCAN relaxation of the perfect crystal, in VASP (1 atoms): 294 s on 16 vCPUs (AMD EPYC).", "r²SCAN relaxation of a fault, with single points of it and of the perfect crystal, in VASP (11 atoms): 1,839 s on 32 vCPUs (AMD EPYC).", "a search of a guest's sites and forms on the learned potential PET-MAD (132 atoms): 71 s on 16 vCPUs (AMD EPYC).", "r²SCAN runs of the wide cell without a guest, in VASP, 2 runs (132 atoms): 3,324 to 8,462 s each on 32 vCPUs (AMD EPYC, Intel Xeon).", "r²SCAN relaxation and single point of a guest at one site, in VASP, 5 runs (132 atoms): 5,326 to 6,786 s each on 32 vCPUs (AMD EPYC).", "PBEsol search for the perfect crystal's volume, in VASP (1 atoms): 49 s on 16 vCPUs (AMD EPYC).", "PBEsol single points on r²SCAN's structures, in VASP, 4 runs (132 atoms): 3,301 to 25,363 s each on 32 vCPUs (AMD EPYC, Intel Xeon).", "RPBE search for the perfect crystal's volume, in VASP (1 atoms): 65 s on 16 vCPUs (AMD EPYC).", "RPBE single points on r²SCAN's structures, in VASP, 4 runs (132 atoms): 3,316 to 5,551 s each on 32 vCPUs (AMD EPYC)."]}